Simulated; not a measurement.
{"formula": "La2Au4Ge3Sb", "space_group": "P-4m2", "property": "relaxed structure and formation energy", "method": {"name": "r²SCAN", "program": "our DFT code", "known_error": "On alloys and other crystals with few anions or none in our tests, it missed measured formation enthalpies by 0.05 eV per atom and volumes by 1.5% on average. Its competing phases and elements may have used any of our builds. Put on one zero, their energies agreed within 0.13 meV per atom in nine of ten, but about one magnetic run in fifty ended in another state."}, "notes": ["A learned potential took the relaxation's first steps, and DFT finished it. No distortion of lower symmetry was looked for, except any that an order of spins or orbitals brings, so the crystal may be unstable against one.", "The values with spin–orbit coupling rest on a further run, with no atom moved. All the others leave it out. In our tests on six compounds, our DFT code and VASP differed by 0.01 eV per atom on average in the coupling's effect on the formation energy.", "The hull is built from a list of measured and predicted phases of these elements, in the same method. Most of those were relaxed by a learned potential and then loosely by DFT, which in a few left the potential's cell as it was.", "In our tests the cohesive energies of 22 transition metals missed by 0.4 eV per atom on average, and a compound carries its elements' errors in proportion.", "The states at the Fermi level are averaged over about 0.1 eV.", "A label such as Au1 counts that element's sites, in the structure's order.", "Our list of phases has no other structure of this formula, so none was compared."], "values": {"formation_energy_eV_per_atom": -0.624, "energy_above_hull_meV_per_atom": 54, "cohesive_energy_eV_per_atom": 4.2, "band_gap_eV": 0.0, "states_at_fermi_level_per_eV_per_atom": 0.43, "unenhanced_sommerfeld_coefficient_mJ_per_K2_per_mol_of_atoms": 1.01, "density_g_per_cm3": 10.54, "volume_Å3_per_atom": 22.15, "magnetic_order": "none", "formation_energy_with_spin_orbit_eV_per_atom": -0.64, "band_gap_with_spin_orbit_eV": 0.0, "states_at_fermi_level_with_spin_orbit_per_eV_per_atom": 0.43, "dimensions_of_bonding": 3, "is_polar": false, "nearest_neighbours_Å": {"Au–Ge": 2.48, "Au–Sb": 2.77, "La–Ge": 3.38}, "neighbours": {"La": "6 Ge (4 at 3.38 and 2 at 3.71 Å), 8 Au (4 at 3.38 and 4 at 3.45 Å) and 2 Sb at 3.71 Å [1 more Ge at 3.91 Å]", "Au1 and Au2": "4 Ge at 2.64 Å, 4 Au at 3.18 Å and 4 La at 3.38 Å", "Au3": "3 Ge (1 at 2.48 and 2 at 2.77 Å), 2 Sb at 2.77 Å and 4 La at 3.45 Å", "Ge1": "4 Au at 2.77 Å, 4 Sb at 3.18 Å and 4 La at 3.71 Å [distorted cuboctahedron]", "Ge2": "5 Au (1 at 2.48 and 4 at 2.64 Å) and 4 La at 3.38 Å [1 more La at 3.91 Å]", "Sb": "4 Au at 2.77 Å, 4 Ge at 3.18 Å and 4 La at 3.71 Å [distorted cuboctahedron]"}, "lowest_mixture_of_other_formulas": [{"formula": "LaAu2Ge2", "space_group": "I4/mmm", "share_of_atoms": 0.397, "formation_energy_eV_per_atom": -0.643, "structure_is_by_analogy": true}, {"formula": "La3Au3Sb4", "space_group": "I-43d", "share_of_atoms": 0.25, "formation_energy_eV_per_atom": -1.086, "structure_is_from": "the Materials Project"}, {"formula": "La14Au51", "space_group": "P-6", "share_of_atoms": 0.212, "formation_energy_eV_per_atom": -0.712, "structure_is_from": "the Materials Project"}, {"formula": "Ge", "share_of_atoms": 0.141}], "energy_above_that_mixture_meV_per_atom": 54}, "structure": {"cell": {"a": 4.494, "c": 10.965}, "sites": [["La", "2g", 0, 0.5, 0.2305], ["Au", "1a", 0, 0, 0], ["Au", "1b", 0.5, 0.5, 0], ["Au", "2g", 0, 0.5, 0.6476], ["Ge", "1c", 0.5, 0.5, 0.5], ["Ge", "2g", 0, 0.5, 0.8741], ["Sb", "1d", 0, 0, 0.5]], "relaxed_in": "r²SCAN", "before_relaxation": {"source": "a calculated one from the Alexandria database", "space_group": "P-4m2", "cell": {"a": 4.53, "c": 11.035}, "sites": [["La", "2g", 0, 0.5, 0.2299], ["Au", "1a", 0, 0, 0], ["Au", "1b", 0.5, 0.5, 0], ["Au", "2g", 0, 0.5, 0.6479], ["Ge", "1c", 0.5, 0.5, 0.5], ["Ge", "2g", 0, 0.5, 0.8743], ["Sb", "1d", 0, 0, 0.5]]}}, "notes_on_the_results": {"notes": ["The formation energy is relative to double hcp La, fcc Au, diamond Ge and rhombohedral Sb.", "No lower state came from starting with parallel or opposed spins."]}, "run_times": {"relaxation_and_ground_state": ["The learned potential PET-MAD, first guess at the structure, which DFT may not use (10 atoms): 12 s on 4 vCPUs (AMD EPYC).", "Our DFT code, r²SCAN single point, 9 runs: from 10 s (10 atoms, 144 k-points, light settings) to 52 s (20 atoms, 72 k-points, spin-polarised, light settings) on 4 vCPUs (AMD EPYC), summing to 4.2 min.", "Our DFT code, r²SCAN single point, 2 runs (20 atoms, 72 k-points, spin-polarised, light settings): 22 to 28 s each on 16 vCPUs (AMD EPYC).", "Our DFT code, r²SCAN relaxation (10 atoms, 192 k-points, 6 steps): 14 s on 16 vCPUs (AMD EPYC).", "Our DFT code, r²SCAN single point with band energies (10 atoms, 196 k-points, bands at 121 k-points): 13 s on 16 vCPUs (AMD EPYC).", "Our DFT code, r²SCAN single point with density of states (10 atoms, 147 k-points, 1,176-point k-mesh for the density of states): 14 s on 16 vCPUs (AMD EPYC).", "Our DFT code, r²SCAN+SOC single point with density of states (10 atoms, 147 k-points, 1,176-point k-mesh for the density of states): 45 s on 16 vCPUs (AMD EPYC).", "Together these used 54 vCPU-minutes."]}}